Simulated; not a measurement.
{"formula": "LiMn2SbO6", "space_group": "R3", "property": "Bader charges", "method": {"name": "r²SCAN+U (U = 1.7 eV on Mn), with Bader's analysis of the density", "program": "our DFT code", "known_error": "In our tests on over 100 crystals, our DFT code's and VASP's mean charges of an element differed by 0.01 e in the median, and by about 0.3 e at most, in perchlorates, where our DFT code's match a calculation with all the electrons."}, "notes": ["Sites are numbered by element in the order of the structure's list, and are given only where an element's atoms differ by 0.05 e or more.", "A Bader charge is not an oxidation state: in a salt it's usually smaller, and in an alloy it also counts how the atoms share the space.", "Our own script averages the atoms' charges, and gives any maximum of the density on a bond between two like atoms of a non-metal or metalloid to those atoms.", "The values leave out spin–orbit coupling.", "The remaining notes are on the crystal's structure and ground state.", "In our tests on oxides, the gap in r²SCAN with a U missed measured ones by 0.5 eV on average, and was about as often too wide as too narrow.", "r²SCAN+U can choose the wrong magnetic order, or give one to a crystal that really has none."], "structure": {"cell": {"a": 5.101, "c": 14.406}, "sites": [["Li", "3a", 0, 0, 0], ["Mn", "3a", 0, 0, 0.2118], ["Mn", "3a", 0, 0, 0.728], ["Sb", "3a", 0, 0, 0.5271], ["O", "9b", 0.0165, 0.3101, 0.1282], ["O", "9b", 0.0442, 0.7033, 0.2805]], "relaxed_in": "r²SCAN+U (U = 1.7 eV on Mn)", "starting_structure": "a calculated one from the Alexandria database"}, "values": {"mean_charges_e": {"Li": 0.91, "Mn": 1.8, "Sb": 3.01, "O": -1.25}, "charges_of_unlike_sites_e": {"Mn1": 1.99, "Mn2": 1.61}, "mean_basin_volumes_Å3": {"Li": 3.3, "Mn": 8.3, "Sb": 9.0, "O": 13.2}}, "ground_state": {"method": "r²SCAN+U", "program": "our DFT code", "energy_above_hull_meV_per_atom": 42, "magnetic_order": "ferromagnetic"}, "run_times": {"this_property": ["Our DFT code, r²SCAN+U single point with Bader charges (10 atoms, 8×8×8 k-mesh, spin-polarised): 23 s on 16 vCPUs (Intel Xeon)."]}}